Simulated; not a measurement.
{"formula": "Tl3BiSc2S6", "space_group": "C2/m", "property": "band gap", "method": {"name": "HSE06, without phonons or spin–orbit coupling, but for the values that name the coupling", "program": "dft", "known_error": "In our tests on 56 compounds of Tl, Pb or Bi, HSE06 without spin–orbit coupling missed the measured gap by 0.5 eV on average, and was usually too wide."}, "notes": ["The change that spin–orbit coupling makes to the gap is from HSE06 made self-consistent with it.", "In our tests on 16 gaps under 4 eV, HSE06 with the coupling was 0.2 eV narrower than measured on average, and it can be 1 eV narrower in an ionic crystal.", "Coordinates of k are in the reciprocal axes of the conventional cell."], "values": {"band_gap_eV": 1.25, "gap_type": "indirect", "valence_top_at": "zone-boundary point k = (0, 0, 0.5)", "conduction_bottom_at": "zone-boundary point k = (0.5, 0.5, −0.5)", "least_direct_gap_eV": 2.18, "least_direct_gap_at": "zone-boundary point k = (0, 1, 0)", "band_gap_with_spin_orbit_eV": 0.98, "least_direct_gap_with_spin_orbit_eV": 1.88}, "structure": {"cell": {"a": 6.778, "b": 11.721, "c": 7.775, "beta": 106.82}, "sites": [["Tl", "2a", 0, 0, 0], ["Tl", "4g", 0, 0.3376, 0], ["Bi", "2d", 0, 0.5, 0.5], ["Sc", "4h", 0, 0.1667, 0.5], ["S", "4i", 0.2092, 0, 0.6915], ["S", "8j", 0.2423, 0.3226, 0.6954]], "relaxed_in": "r²SCAN", "starting_structure": "a calculated one from the Alexandria database"}, "ground_state": {"method": "r²SCAN", "program": "dft", "energy_above_hull_meV_per_atom": 6, "band_gap_eV": 0.99, "band_gap_with_spin_orbit_eV": 0.72, "magnetic_order": "none"}, "run_times": {"this_property": ["HSE06 single point with band energies, 2 runs (12 atoms, bands at 2 k-points): 26 s (18 k-points) and 27 s (48 k-points) on 16 vCPUs (Intel Xeon).", "HSE06+SOC single point with band energies (12 atoms, 18 k-points, bands at 2 k-points): 78 s on 16 vCPUs (Intel Xeon).", "Together these used 35 vCPU-minutes."]}}